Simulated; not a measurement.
{"formula": "Y2Ir9B6", "space_group": "P6/mmm", "property": "plasma frequency and Fermi velocity", "method": {"name": "r²SCAN", "program": "The DFT code and BoltzTraP2 26.3.1", "known_error": "In our tests on 28 metals, its plasma frequencies missed the measured ones by 13% in the median and were mostly too high, most of all in the magnets Fe and FeSn, at 1.7 and 2.6 times the measured."}, "notes": ["BoltzTraP2 interpolated the bands from 448 irreducible k-points. The sums over the Fermi surface are at 300 K, without spin–orbit coupling. The plasma frequency is Drude's, unscreened. All electrons are taken to have one mean free path λ, which isn't calculated. Correlations that make electrons heavier are left out."], "structure": {"cell": {"a": 5.61, "c": 8.595}, "sites": [["Y", "2e", 0, 0, 0.2019], ["Ir", "3f", 0.5, 0, 0], ["Ir", "6i", 0.5, 0, 0.3361], ["B", "2d", "1/3", "2/3", 0.5], ["B", "4h", "1/3", "2/3", 0.1676]], "relaxed_in": "r²SCAN", "starting_structure": "a calculated one from the Open Quantum Materials Database"}, "values": {"plasma_frequency_eV": 4.15, "rms_fermi_velocity_1e5_m_per_s": 6.46, "resistivity_times_mean_free_path_1e-16_ohm_m2": 20.8, "lowest_plasma_frequency_eV": 4.14, "highest_plasma_frequency_eV": 4.16, "resistivity_times_mean_free_path_along_best_axis_1e-16_ohm_m2": 20.0, "resistivity_times_mean_free_path_along_worst_axis_1e-16_ohm_m2": 21.2}, "ground_state": {"method": "r²SCAN", "program": "dft", "energy_above_hull_meV_per_atom": 0, "magnetic_order": "none"}, "notes_on_the_results": {"notes": ["The plasma frequency is 4.14 eV in the ab plane and 4.16 along c, with a root mean square of 4.15. On their own k-mesh, these sums have 0.22 states per eV and atom at the Fermi level.", "The resistivity times λ is 21.2 × 10⁻¹⁶ Ω m² in the ab plane and 20.0 along c, with a harmonic mean of 20.8."]}, "run_times": {"this_property": ["r²SCAN single point with band energies, 7 runs (17 atoms, 245 k-points): from 9 s (bands at 48 k-points) to 30 s (bands at 320 k-points) on 16 vCPUs (AMD EPYC), summing to 2.3 min.", "BoltzTraP2, band interpolation and Boltzmann transport, 4 runs (17 atoms, 6 bands): from 9 s (48 irreducible k-points) to 14 s (448 irreducible k-points) on 4 vCPUs (AMD EPYC), summing to 45 s.", "Together these used 39 vCPU-minutes."]}}